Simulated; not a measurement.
{"formula": "ZnSnAsP", "space_group": "I2_12_12_1", "property": "point defect", "of": {"defect": "O on As's site"}, "method": {"name": "r²SCAN supercell at one k-point, searched from several starting structures in PBEsol, corrected for its size, and set against HSE06's band edges", "program": "VASP 6.6.1, with our DFT code for the band edges and the permittivity, and pydefect 0.10.1 for the correction", "known_error": "Twenty donors' levels were 0.15 eV from measured ones on average, but the seven deeper than 0.1 eV were 0.4 off and the worst 1.4; formation energies were 0.5 eV off for Schottky and Frenkel pairs, nearly all in halides, and a like calculation of neutral oxygen vacancies was 0.8 eV off."}, "notes": ["Charges from +1 to −3 were calculated, in a supercell of 48 atoms whose images lie 10.8 Å apart. There, at one mean-value k-point, away from Γ, VASP relaxed 20 defect structures with PBEsol, and then, with r²SCAN, the best at each charge that the defect held. A relaxation stops, often at its first step in the second functional, once it is predicted to gain under 4 meV more in the first or 8 meV in the second, and that gain is counted. One that runs out of steps may have up to 50 meV left. The size correction (after Kumagai and Oba) uses a static permittivity of 14.1 to 14.3 by axis.", "O₂ is taken as no richer than at 1000 K and 1 bar, and all else is at 0 K.", "Only the nearest neighbours are listed, so longer bonds may be left out."], "caution": "Some of these results are doubtful; see the notes after them.", "structure": {"cell": {"a": 5.737, "b": 5.766, "c": 11.557}, "sites": [["Zn", "4c", 0, 0.25, 0.1164], ["Sn", "4c", 0, 0.25, 0.6236], ["As", "4a", 0.779, 0, 0.25], ["P", "4b", 0.25, 0.0169, 0]], "relaxed_in": "r²SCAN", "starting_structure": "a calculated one, made by putting other elements into a structure from the Materials Project or the Crystallography Open Database and relaxing it with the learned potential PET-OMat"}, "values": {"host_band_gap_eV": 1.14, "stable_charges": [1, -1], "transition_levels": [{"charges": "+1/-1", "above_valence_band_eV": 0.65, "below_conduction_band_eV": 0.49}], "formation_energy_with_fermi_level_at_valence_band_top_eV": {"+1": 1.37, "0": 2.14, "-1": 2.66, "-2": 4.26}, "formation_energy_with_fermi_level_in_mid_gap_eV": 1.94, "growth_for_these_energies": {"favours_the_defect": "most", "chemical_potentials_from_elements_at_0_K_eV": {"O": -3.29, "As": -0.45}, "in_equilibrium_with": ["the phases into which the crystal would decompose, in its place", "elemental Sn", "solid ZnSnAs₂ from the Materials Project", "solid ZnSnP₂ from the Materials Project", "solid Zn₃P₂ from the Materials Project", "solid Zn₃(PO₄)₂ from the Materials Project"]}, "capture_of_a_carrier": {"charge_before": 0, "captures": "electron", "zero_phonon_line_eV": 0.61, "relaxation_energy_eV": 0.64, "mean_phonon_energy_meV": 16, "huang_rhys_factor": 40.6, "classical_barrier_to_nonradiative_capture_eV": 0.0, "emission_peak_if_radiative_eV": null, "emission_width_at_300_K_eV": null}}, "ground_state": {"method": "r²SCAN", "program": "our DFT code", "energy_above_hull_meV_per_atom": 5, "magnetic_order": "none"}, "notes_on_the_results": {"notes": ["Aligned by the mean electrostatic potential, HSE06's valence-band top lies 0.22 eV below r²SCAN's, and its conduction-band bottom 0.16 eV above r²SCAN's, whose gap is 0.75 eV with the supercell's settings. These values leave out spin–orbit coupling, which narrows the ground state's gap by 0.06 eV. Unless it is said below, a deep level stays put while those edges move, so its depth changes by that edge's shift.", "The level (+1/−1) takes more than one electron at once (negative U), and there the charge 0 lies 0.12 eV higher.", "At a charge of +1, it has 2 Sn at 2.13 Å and 1 Zn at 2.14 Å, where As had 2 Zn at 2.46 Å and 2 Sn at 2.60 Å (of which 1 Zn is now 3.39 Å away), and lies 0.6 Å off the site. At a charge of −1, it has 2 Zn at 2.02 to 2.08 Å and 1 Sn at 2.04 Å, where As had 2 Zn at 2.46 Å and 2 Sn at 2.60 Å (of which 1 Sn is now 2.99 Å away), and lies 0.8 Å off the site.", "These energies put the crystal 5 meV per atom above its competing phases of other formulas, which is within the functional's error, so it is taken as level with them, which narrows the chemical potentials' range or fixes them.", "At a charge of 0 the defect can capture an electron from the conduction-band bottom, which frees 0.61 eV. The atoms then move, by 7.8 amu^½ Å in mass-weighted distance, and give 0.64 eV to phonons, which is more than that, so it gives off no light. By the forces that set off that motion, the phonons' mean energy is 16 meV, and so the Huang–Rhys factor is 41. The two states' parabolas cross 0.00 eV up, which is the classical barrier to capture without light. Any error in HSE06's gap passes into these energies. This capture is at the level (0/−1), 0.52 eV above the valence-band top and 0.61 eV below the conduction-band bottom. That isn't among the levels above, since the state at a charge of 0 misses being stable by 0.12 eV where it comes nearest. In that state, with one unpaired electron and 49% of the atoms' spin on one Sn, one P and one O, it has 1 Zn at 2.06 Å and 2 Sn at 2.11 to 2.24 Å, where As had 2 Zn at 2.46 Å and 2 Sn at 2.60 Å (of which 1 Zn is now 3.06 Å away), and lies 0.5 Å off the site. Stiff modes rule the phonons' mean energy, so the Huang–Rhys factor is a lower bound. In our tests in GaN, this method's emission peaks were 0.15 to 0.9 eV too low.", "With the Fermi level at the valence-band top, the formation energy is 5.95 eV at a charge of −3. By these runs that charge is never stable, and in a larger cell the defect may not keep it.", "The remaining notes are on the crystal's structure and ground state.", "At its size, the gap in r²SCAN is typically 20 to 40% too narrow, by our tests, and can be under half the real one."]}, "run_times": {"this_property": ["Our DFT code, r²SCAN single point (8 atoms, 48 k-points): 7 s on 4 vCPUs (AMD EPYC).", "Our DFT code, HSE06 single point with band energies (8 atoms, 75 k-points, bands at 1 k-point): 56 s on 16 vCPUs (AMD EPYC).", "Our DFT code, r²SCAN single point with band energies (8 atoms, 5×5×5 k-mesh, bands at 4 k-points): 12 s on 4 vCPUs (AMD EPYC).", "Our DFT code, r²SCAN DFPT Γ-point phonons, permittivity and Born charges with their ground state (8 atoms, 200 k-points, further k-points of its own for the field's response): 6.9 min on 16 vCPUs (AMD EPYC).", "pydefect, finite-size charge corrections, 22 runs: 2 to 7 s each on 4 vCPUs, summing to 61 s.", "Its runs, timed or not, include those on the perfect crystal, and any on an element, but not those behind its hull of competing phases."]}}